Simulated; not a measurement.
{"formula": "Hf2Ni2Al", "space_group": "Cmmm", "property": "electric field gradients and quadrupole couplings", "method": {"name": "r²SCAN", "program": "our DFT code", "known_error": "In our tests on 74 crystals, 83 quadrupole couplings of various elements lay typically 10% from the measured ones, and within 25% four times in five, though small ones can be far off."}, "notes": ["The gradients are for atoms at rest. Vzz is the tensor's principal value of largest size. A coupling is the size of eQVzz/h, for the isotope's tabulated quadrupole moment Q (Stone, IAEA, INDC(NDS)-0833, 2021).", "Spin–orbit coupling is left out, which can move the gradients at and beside Hf. In our tests it moved some heavy elements' by next to nothing, and Bi's in Bi₂Se₃ by over half.", "The gradient at Ni is less sure than the known error says. In our repeats of gradients over 0.3 × 10²¹ V/m² that passed our other checks, our DFT code's and VASP's sizes differed by over a quarter at 17 of 48 sites of Ni and 12 of 44 of Ir, against 4% of all others."], "caution": "Some of these results are doubtful; see the notes after them.", "structure": {"cell": {"a": 3.892, "b": 12.82, "c": 3.225}, "sites": [["Hf", "4i", 0, 0.1374, 0], ["Ni", "4j", 0, 0.3089, 0.5], ["Al", "2c", 0.5, 0, 0.5]], "relaxed_in": "r²SCAN", "starting_structure": "a calculated one from the Alexandria database"}, "values": {"sites": {"Hf": {"Vzz_1e21_V_per_m2": -8.27, "asymmetry": 0.56, "isotope": "177Hf", "quadrupole_coupling_size_MHz": 674, "highest_NQR_line_MHz": 140}, "Ni": {"Vzz_1e21_V_per_m2": 6.69, "asymmetry": 0.2, "isotope": "61Ni", "quadrupole_coupling_size_MHz": 26.2, "highest_NQR_line_MHz": 13.2}, "Al": {"Vzz_1e21_V_per_m2": -3.56, "asymmetry": 0.21, "Vzz_axis": "along b (towards a neighbouring Ni)", "isotope": "27Al", "quadrupole_coupling_size_MHz": 12.6, "highest_NQR_line_MHz": 3.75}}}, "ground_state": {"method": "r²SCAN", "program": "our DFT code", "energy_above_hull_meV_per_atom": 76, "magnetic_order": "none"}, "notes_on_the_results": {"notes": ["By Löwdin's projections, Al's p orbital along the axis of Vzz holds 0.96 electrons, and the two across it 0.81 each on average. These counts move charge from anions to cations, so they compare only between sites with like neighbours, and to about 0.03 electron. In our tests an imbalance of under 0.2 electron followed the gradient poorly.", "At Hf and Ni, a coarser mesh of k-points may change the gradient by up to a quarter, or by 0.04 × 10²¹ V/m² where it is small.", "The remaining notes are on the crystal's structure and ground state.", "Another structure of this formula, one built by analogy with a form of Hf₂Ni₂In, in space group P4/mbm, lies 59 meV per atom below the crystal."]}, "run_times": {"this_property": ["Our DFT code, r²SCAN single point with electric field gradients (5 atoms, 5,100 k-points): 28 s on 16 vCPUs (Intel Xeon).", "Our DFT code, r²SCAN single point with electric field gradients (5 atoms, 2,400 k-points): 48 s on 4 vCPUs (Intel Xeon).", "Our DFT code, r²SCAN single point (5 atoms, 1,188 k-points): 48 s on 4 vCPUs (Intel Xeon).", "Together these used 14 vCPU-minutes."]}}